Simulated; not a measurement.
{"formula": "Ca3GaP3", "space_group": "Pnma", "property": "spin–orbit splittings at the band edges", "method": {"name": "r²SCAN with spin–orbit coupling", "program": "dft", "known_error": "In our tests on 11 semiconductors with no atom heavier than tellurium, r²SCAN's split-off energies were typically 5% under the measured ones (in Carrier and Wei, arXiv:cond-mat/0403409), while its gaps are usually too narrow, and its spin splittings have had only one test against measurement (Sakano et al., arXiv:1205.3005)."}, "notes": ["The bands, and so the gap, were made self-consistent with spin–orbit coupling, with no atom moved.", "The crystal has an inversion, which with time reversal keeps every level twofold, so no band's spins are split."], "caution": "The crystal's structure or ground state is in some doubt; see the notes after the results.", "values": {"r²SCAN_gap_without_the_coupling_eV": 0.93, "r²SCAN_gap_with_the_coupling_eV": 0.92, "valence_top_at": "Γ", "conduction_bottom_at": "Γ", "valence_spin_splitting_meV": 0, "valence_spin_splitting_coefficient_α_eV_Å": 0, "conduction_spin_splitting_meV": 0, "conduction_spin_splitting_coefficient_α_eV_Å": 0}, "structure": {"cell": {"a": 11.97, "b": 4.07, "c": 13.068}, "sites": [["Ca", "4c", 0.0692, 0.25, 0.1063], ["Ca", "4c", 0.2738, 0.25, 0.2881], ["Ca", "4c", 0.3549, 0.25, 0.0003], ["Ga", "4c", 0.0594, 0.25, 0.7024], ["P", "4c", 0.042, 0.25, 0.3503], ["P", "4c", 0.1005, 0.25, 0.8838], ["P", "4c", 0.2431, 0.25, 0.6251]], "relaxed_in": "r²SCAN", "starting_structure": "a calculated one from the Alexandria database"}, "ground_state": {"method": "r²SCAN", "program": "dft", "energy_above_hull_meV_per_atom": 0, "magnetic_order": "none"}, "notes_on_the_results": {"notes": ["Without the coupling, neither edge is a threefold level that lies clear of the other bands, so no split-off energy is given.", "The remaining notes are on the crystal's structure and ground state.", "Learned potentials relaxed some other structures of this formula and put them higher, and DFT didn't calculate them, so one may still be lower.", "At its size, the gap in r²SCAN is typically 20 to 40% too narrow, by our tests, and can be under half the real one."]}, "run_times": {"this_property": ["r²SCAN+SOC single point with band energies (28 atoms, 24 k-points, with a search for the band edges over many further k-points): 51 s on 16 vCPUs (AMD EPYC)."]}}